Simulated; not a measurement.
{"formula": "Ni2P2O7", "space_group": "P2_1/c", "property": "effective masses", "method": {"name": "r²SCAN+U without spin–orbit coupling or phonons, as the bare bands' conductivity masses, averaged over each edge's carriers at 300 K", "program": "The DFT code and BoltzTraP2 26.3.1"}, "notes": ["A carrier's mass is the harmonic mean over directions.", "The distance to the next band is the least at one k-point, among the states within 0.1 eV of the edge.", "The masses are averaged over magnetic domains.", "A density-of-states mass is that of one band with both spins which would hold as many carriers.", "The moments are held in their order, which a real crystal may have lost at 300 K. Another order, even of nearly the same energy, can halve or double a heavy mass.", "Values are capped at 50 mₑ. A heavier mass is only rough, and the interpolation's noise can make it far too light.", "These masses can depend strongly on the U, and with the same U two codes differed by a quarter in one of our tests. Real carriers in such a crystal may hop as small polarons, which are left out.", "Coordinates of k are in the reciprocal axes of the conventional cell.", "The remaining notes are on the crystal's structure and ground state.", "In our tests on oxides of divalent Mn or Ni, the gap in r²SCAN with a U was mostly too narrow, by up to 1.8 eV.", "r²SCAN+U can choose the wrong magnetic order, or give one to a crystal that really has none."], "caution": "Some of these results are doubtful; see the notes after them.", "structure": {"cell": {"a": 6.947, "b": 8.281, "c": 8.991, "beta": 113.72}, "sites": [["Ni", "4e", 0.1937, 0.0589, 0.322], ["Ni", "4e", 0.2696, 0.0744, 0.8911], ["P", "4e", 0.0297, 0.7251, 0.9659], ["P", "4e", 0.4395, 0.7294, 0.2563], ["O", "4e", 0.0243, 0.0883, 0.6581], ["O", "4e", 0.0523, 0.6116, 0.396], ["O", "4e", 0.1217, 0.2357, 0.4495], ["O", "4e", 0.2499, 0.6666, 0.0956], ["O", "4e", 0.3784, 0.2383, 0.2981], ["O", "4e", 0.3824, 0.6122, 0.8073], ["O", "4e", 0.4766, 0.5942, 0.3802]], "relaxed_in": "r²SCAN+U (U = 2.4 eV on Ni)", "starting_structure": "a calculated one from the Materials Project"}, "values": {"electron_mass_mₑ": 48, "electron_masses_by_direction_mₑ": {"at 2° from [101]": 34, "along b": 37, "at 14° from [10−1]": "over 50"}, "electron_density_of_states_mass_mₑ": 12, "effective_density_of_conduction_states_at_300_K_per_cm3": 1e+21, "conduction_bottom_at": "zone-boundary point k = (0.5, 0, −0.5)", "distance_to_the_next_conduction_band_of_its_spin_eV": 0.0, "distance_to_the_conduction_bottom_of_the_other_spin_eV": 0.05, "hole_mass_mₑ": 7.9, "hole_masses_by_direction_mₑ": {"along b": 4.9, "at 4° from a": 6.5, "at 4° from the normal to the ab plane": 46}, "hole_density_of_states_mass_mₑ": 5.5, "effective_density_of_valence_states_at_300_K_per_cm3": 3.2e+20, "valence_top_at": "zone-boundary point k = (0.5, 0, 0)", "distance_to_the_next_valence_band_of_its_spin_eV": 0.04, "distance_to_the_valence_top_of_the_other_spin_eV": 0.05}, "ground_state": {"method": "r²SCAN+U", "program": "dft", "energy_above_hull_meV_per_atom": 0, "magnetic_order": "ferrimagnetic", "kind_of_order_is_decided_in_this_method": false}, "notes_on_the_results": {"notes": ["Electrons, whose edge lies at the zone-boundary point k = (0.5, 0, −0.5): 34.3 mₑ at 2° from [101], 36.9 along b and 160 at 14° from [10−1], with a harmonic mean of 47.9. Their density-of-states mass, that of one band with both spins which would hold as many carriers as all their valleys do, is 12.0 mₑ. At the edge's own wavevector, the next band of its spin lies 0.05 eV higher. Among the states within 0.1 eV of the edge, that vertical distance falls to zero. The other spin's edge lies about 0.05 eV higher.", "The remaining notes are on the crystal's structure and ground state.", "The magnetic order is undecided, since the lowest states are too close to rank with confidence."], "on_the_method": {"known_error": "We have no test on magnets or on bands as narrow as its electrons' and holes', whose masses depend strongly on the functional and the U, and whose real carriers often hop as small polarons."}}, "run_times": {"this_property": ["r²SCAN+U single point with band energies, 7 runs (44 atoms, 96 k-points, spin-polarised): from 3.8 min (bands at 61 k-points) to 5.9 min (bands at 160 k-points) on 16 vCPUs (AMD EPYC), summing to 37 min.", "BoltzTraP2, band interpolation and Boltzmann transport (44 atoms, 19 bands, 329 irreducible k-points): 7 s on 4 vCPUs (Intel Xeon).", "Together these used 9.8 vCPU-hours."]}}